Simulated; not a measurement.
{"formula": "CsMg4Sb2As", "space_group": "P4/mmm", "property": "effective masses", "method": {"name": "r²SCAN+rVV10 without spin–orbit coupling or phonons, as the bare bands' conductivity masses, averaged over each edge's carriers at 300 K", "program": "The DFT code and BoltzTraP2 26.3.1", "known_error": "In our tests against HSE06 with spin–orbit coupling, r²SCAN's mean masses were 8% off for the electrons of 12 semiconductors and 13% off for the holes of nine, which were mostly too light."}, "notes": ["A carrier's mass is the harmonic mean over directions.", "The distance to the next band is the least at one k-point, among the states within 0.1 eV of the edge.", "Spin–orbit coupling on its heavy atoms can change the masses markedly.", "Spin–orbit coupling splits a degenerate valence top, and can make the holes' density-of-states mass lighter.", "The remaining notes are on the crystal's structure and ground state.", "The gap in r²SCAN+rVV10 is typically 20 to 30% too narrow, by our tests.", "With spin–orbit coupling a gap in r²SCAN+rVV10 is usually too narrow, so it needn't be nearer the real one than the gap without."], "structure": {"cell": {"a": 4.621, "c": 11.14}, "sites": [["Cs", "1a", 0, 0, 0], ["Mg", "4i", 0, 0.5, 0.3505], ["Sb", "2h", 0.5, 0.5, 0.2107], ["As", "1b", 0, 0, 0.5]], "relaxed_in": "r²SCAN+rVV10", "starting_structure": "a calculated one from the Open Quantum Materials Database"}, "values": {"electron_mass_mₑ": 0.33, "electron_masses_by_direction_mₑ": {"in the ab plane": 0.39, "along c": 0.25}, "electron_density_of_states_mass_mₑ": 0.31, "effective_density_of_conduction_states_at_300_K_per_cm3": 4.4e+18, "conduction_bottom_at": "Γ", "distance_to_the_next_conduction_band_eV": 0.3, "hole_mass_mₑ": 0.81, "hole_masses_by_direction_mₑ": {"in the ab plane": 0.66, "along c": 1.4}, "hole_density_of_states_mass_mₑ": 3.5, "effective_density_of_valence_states_at_300_K_per_cm3": 1.6e+20, "valence_top_at": "Γ", "distance_to_the_next_valence_band_eV": 0.0}, "ground_state": {"method": "r²SCAN+rVV10", "program": "dft", "energy_above_hull_meV_per_atom": 24, "magnetic_order": "none"}, "notes_on_the_results": {"notes": ["Two bands meet at the valence top, to within 5 meV."]}, "run_times": {"this_property": ["r²SCAN+rVV10 single point with band energies (8 atoms, 36 k-points, bands at 40 k-points): 28 s on 4 vCPUs (Intel Xeon).", "r²SCAN+rVV10 single point with band energies, 5 runs (8 atoms, 36 k-points): from 7 s (bands at 247 k-points) to 18 s (bands at 320 k-points) on 16 vCPUs, summing to 72 s.", "BoltzTraP2, band interpolation and Boltzmann transport (8 atoms, 6 bands, 668 irreducible k-points): 29 s on 4 vCPUs (Intel Xeon).", "Together these used 23 vCPU-minutes."]}}